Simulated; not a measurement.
{"formula": "Sc2CoPd", "space_group": "P4/mmm", "property": "electric field gradients and quadrupole couplings", "method": {"name": "r²SCAN", "program": "our DFT code", "known_error": "In our tests on 74 crystals, none a known magnet or with a U, 83 quadrupole couplings lay typically 10% from the measured ones, but small ones can be far off, and in four salts with nearly degenerate d orbitals Fe's Mössbauer splittings were mostly 1.6 to 3 times too large."}, "notes": ["The gradients are for atoms at rest. Vzz is the tensor's principal value of largest size. A coupling is the size of eQVzz/h, for the isotope's tabulated quadrupole moment Q (Stone, IAEA, INDC(NDS)-0833, 2021).", "The gradient at Pd is what is left of large parts that cancel. In our repeats of gradients over 0.3 × 10²¹ V/m² that passed our other checks, our DFT code's and VASP's sizes differed by over a quarter at 3 of 36 sites of Pd and 12 of 55 of Pt.", "The gradients are those of the magnetic state, whose order, uneven filling of the orbitals or slight distortion can give a site a gradient or an asymmetry that the structure's symmetry forbids. Where it makes a site's atoms differ, the largest is given. An NQR line leaves out the hyperfine field of that order, which would split it.", "The remaining notes are on the crystal's structure and ground state.", "r²SCAN can give a metal moments that are too large, or that the real one lacks, and can choose the wrong order."], "caution": "Some of these results are doubtful; see the notes after them.", "values": {"sites": {"Sc": {"Vzz_1e21_V_per_m2": 0.42, "asymmetry": 0.0, "Vzz_axis": "along c (towards a neighbouring Sc)", "isotope": "45Sc", "quadrupole_coupling_size_MHz": 2.26, "highest_NQR_line_MHz": 0.483}, "Co": {"Vzz_1e21_V_per_m2": 1.16, "asymmetry": 0.0, "isotope": "59Co", "quadrupole_coupling_size_MHz": 11.8, "highest_NQR_line_MHz": 2.53}, "Pd": {"Vzz_1e21_V_per_m2": -4.38, "asymmetry": 0.0, "isotope": "105Pd", "quadrupole_coupling_size_MHz": 69.8, "highest_NQR_line_MHz": 20.9}}}, "structure": {"cell": {"a": 3.226, "c": 6.434}, "sites": [["Sc", "2g", 0, 0, 0.2369], ["Co", "1c", 0.5, 0.5, 0], ["Pd", "1d", 0.5, 0.5, 0.5]], "relaxed_in": "r²SCAN", "starting_structure": "a calculated one from the Alexandria database"}, "ground_state": {"method": "r²SCAN", "program": "our DFT code", "energy_above_hull_meV_per_atom": 0, "magnetic_order": "ferromagnetic"}, "notes_on_the_results": {"notes": ["At Co and Pd, a coarser mesh of k-points may change the gradient by up to a quarter, or by 0.04 × 10²¹ V/m² where it is small.", "The remaining notes are on the crystal's structure and ground state.", "Learned potentials relaxed some other structures of this formula and put them higher, and DFT didn't calculate them, so one may still be lower."]}, "run_times": {"this_property": ["Our DFT code, r²SCAN single point with electric field gradients, 2 runs (4 atoms, spin-polarised): 33 s (5,776 k-points) and 85 s (15,000 k-points) on 16 vCPUs (AMD EPYC)."]}}